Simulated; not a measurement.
{"formula": "La2O2(O2)", "space_group": "C2/m", "property": "Bader charges", "method": {"name": "r²SCAN, with Bader's analysis of the density", "program": "our DFT code", "known_error": "In our tests on over 100 crystals, our DFT code's and VASP's mean charges of an element differed by 0.01 e in the median, and by about 0.3 e at most, in perchlorates, where our DFT code's match a calculation with all the electrons."}, "notes": ["Sites are numbered by element in the order of the structure's list, and are given only where an element's atoms differ by 0.05 e or more.", "A Bader charge is not an oxidation state: in a salt it's usually smaller, and in an alloy it also counts how the atoms share the space.", "Our own script averages the atoms' charges, and gives any maximum of the density on a bond between two like atoms of a non-metal or metalloid to those atoms.", "The remaining notes are on the crystal's structure and ground state.", "The gap in r²SCAN is typically 20 to 30% too narrow, by our tests."], "caution": "The crystal's structure or ground state is in some doubt; see the notes after the results.", "structure": {"cell": {"a": 6.339, "b": 4.373, "c": 6.587, "beta": 93.94}, "sites": [["La", "4i", 0.1978, 0, 0.7335], ["O", "4g", 0, 0.3312, 0], ["O", "4i", 0.1787, 0, 0.3673]], "relaxed_in": "r²SCAN", "starting_structure": "a calculated one from the Alexandria database"}, "values": {"mean_charges_e": {"La": 2.13, "O": -1.07}, "charges_of_unlike_sites_e": {"O1": -0.76, "O2": -1.37}, "mean_basin_volumes_Å3": {"La": 18.5, "O": 13.5}}, "ground_state": {"method": "r²SCAN", "program": "our DFT code", "energy_above_hull_meV_per_atom": 37, "magnetic_order": "none"}, "notes_on_the_results": {"notes": ["The remaining notes are on the crystal's structure and ground state.", "The crystal lies 37 meV per atom above another structure of this formula, one built by analogy with a form of NdO₂, in space group C2/m too but with its atoms arranged differently."]}, "run_times": {"this_property": ["Our DFT code, r²SCAN single point with Bader charges (6 atoms, 420 k-points): 10 s on 4 vCPUs (AMD EPYC)."]}}